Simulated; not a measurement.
{"material": "amorphous SiO₂/largely crystalline HfO₂ with an oxide layer of Bi, at 10.9×10¹⁴ cations/cm²", "family": "thinner and thicker dipole layers between amorphous silica and largely crystalline hafnia", "design": {"dopant": "Bi", "codopant": null, "share": 50, "cations": 12}, "added_cations_1e14_per_cm2": {"Bi": 10.88}, "method": "Learned potentials made this structure. NEP89 quenched the two films, and PET-MAD relaxed them, and then, with every mass set to 25 u, melted the middle of the stack at 5000 K, held it at 3200 K for 4.5 ps, cooled it to 1400 K in 9 ps and then to 100 K, and relaxed it. r²SCAN at 500 eV (PAW, Γ point, dipole correction) then relaxed it for up to 12 steps, towards 0.12 eV/Å. Atoms tagged 0 stayed where the potentials put them, and those tagged 2 moved as one body. The undoped stacks' and crystalline oxides' values were calculated beforehand in the DFT code, with the same PAW files. A threshold shift is the vacuum step of a blank, which is the same stack with a layer of HfO₂, less this stack's. The blank's layer has as many cations as this one. What HSE06 adds to the blank is taken from a blank with eight. No cell was tested for whether bonds still join the silica to the hafnia.", "check_against_measurements": "At this dose the method failed its check. With La, Al and Y, mean shifts from the blank were 0.37 V off, where predicting no shift gives 0.29, though the three came out in the measured order. From the stack with no layer, which wasn't the check's zero, they were 0.20 V off. The measured values were interpolated or scaled from other doses, and the other elements and quantities are unchecked at this one. No measured shift was compared for Bi.", "limits": "There is no silicon channel, gate metal or fixed charge, and the layer was put at the interface by hand. The potentials have no explicit long-range electrostatics. PET-MAD's energies favour large dipoles more than r²SCAN's do, so it probably exaggerates differences between layers. The slab's free faces can set its gap. The melt's height is fixed by an assumed volume for each oxide, which the added thickness mostly repeats.", "note": "This is one small glass. Its step scatters from glass to glass by 0.6 to 1.2 V, depending on the layer, so only the mean of many is a prediction. A state's shares are as the DFT code divides it among the atoms, and another division would give other shares.", "zero_of_the_shifts": "The blank only adds HfO₂ to HfO₂, which should shift nothing, yet its vacuum step lies 0.41 ± 0.05 V from that of the stack with no layer, for an unknown cause. So the zero of these shifts is unsure by about that much, and those from the blank were mostly more negative than the measured ones.", "threshold_shift_of_all_cells_V": {"mean": -0.987, "standard_error": 0.062, "cells": 127, "mean_from_the_stack_with_no_layer": -0.577}, "r2SCAN": {"vacuum_step_hafnia_less_silica_eV": -0.046, "slab_gap_eV": 2.685, "highest_filled_state_shares": {"Si": 0.0, "O": 0.95, "Hf": 0.05, "Bi": 0.0}, "lowest_empty_state_shares": {"Si": 0.01, "O": 0.46, "Hf": 0.01, "Bi": 0.52}, "threshold_shift_V": -1.567, "largest_force_left_eV_per_angstrom": 0.28, "dopants": {"Bi": {"effective_coordination_number": 3.52, "oxygen_bond_angstrom": 2.189, "share_of_its_oxygens_on_Si": 0.42, "share_of_its_oxygens_on_Hf": 0.35}}, "Si_O_Si_bridges": 41, "oxygens_on_one_Si": 14, "O_O_bonds": 0}, "structure_from_the_learned_potentials": {"cell_angstrom": [10.5, 10.5, 31.0], "elements": "Si O Si O O Si Si O Si O O O O Si O Si O O O O Si O Si O O Si Si Si O O O O Si O O Si O O O Si O O O Si O Si O O O O O O O Si Si O O O O O O O Si Si Si O Si O O Si O O Hf Hf Hf Hf Hf O O O Hf Hf O Hf Hf O O O O O O Hf O O O O O O Hf Hf O Hf O O O O O O Hf O O O Hf O Hf O Hf Hf O O O O O Hf O Hf O O O O O Hf Hf O Hf Hf O O O O O O O O O O O O Bi Bi O Bi O Bi Bi O Bi Bi Bi Bi O Bi Bi O O Bi O O O O O O O O", "tags": "111100101001000000000101111000010101001010100010101100110001111111110011222122222111221121121212111112121112121222121121221212121221122121112122111111111111111111111111111111", "positions_angstrom": [[6.853, 4.762, 8.914], [4.384, 2.918, 11.977], [8.945, 10.477, 11.254], [5.218, 8.15, 13.753], [0.617, 8.298, 5.647], [5.634, 7.336, 8.327], [4.348, 5.862, 10.146], [6.863, 6.361, 8.777], [9.572, 7.618, 11.214], [8.092, 10.269, 7.723], [0.619, 5.64, 5.782], [4.841, 7.41, 9.744], [3.835, 1.949, 5.156], [0.667, 4.243, 6.612], [4.625, 6.351, 7.501], [8.202, 0.136, 6.128], [4.425, 3.103, 7.398], [7.179, 9.641, 5.316], [0.771, 4.534, 8.211], [8.822, 2.155, 8.357], [4.677, 1.736, 8.236], [5.385, 4.643, 9.671], [8.435, 2.931, 6.99], [1.895, 9.498, 10.312], [1.923, 3.214, 10.865], [0.966, 4.382, 11.478], [3.226, 2.244, 11.038], [1.352, 7.004, 6.242], [7.817, 1.752, 6.005], [5.42, 7.312, 5.155], [9.778, 3.491, 6.29], [10.292, 8.071, 9.802], [3.579, 0.453, 5.799], [1.56, 6.685, 16.424], [2.006, 3.444, 6.18], [1.992, 9.991, 11.896], [9.753, 10.49, 5.648], [1.272, 7.04, 7.876], [2.91, 8.968, 12.82], [5.799, 8.831, 5.721], [2.759, 0.928, 11.86], [2.869, 7.014, 5.694], [9.526, 6.048, 17.714], [7.788, 0.97, 8.771], [6.238, 1.427, 8.56], [0.658, 9.84, 6.144], [7.436, 4.293, 12.506], [2.009, 0.063, 5.59], [9.91, 3.924, 11.645], [0.725, 9.852, 7.753], [7.714, 0.594, 10.345], [4.126, 5.885, 11.743], [3.978, 0.544, 7.377], [3.627, 3.347, 6.002], [8.513, 4.689, 11.343], [10.106, 0.142, 10.088], [5.976, 8.555, 7.314], [4.214, 4.76, 5.403], [7.401, 4.099, 7.513], [0.817, 5.689, 10.467], [8.596, 6.305, 11.162], [3.856, 1.838, 9.622], [3.937, 9.081, 14.127], [1.458, 5.795, 8.966], [7.883, 6.154, 17.761], [3.0, 5.551, 9.324], [0.537, 9.497, 9.379], [2.695, 7.968, 18.436], [4.566, 9.791, 5.238], [4.319, 6.324, 5.898], [8.749, 0.812, 12.645], [1.576, 4.753, 12.918], [6.905, 4.406, 24.313], [9.492, 2.652, 25.412], [4.242, 9.655, 25.405], [2.453, 4.583, 20.341], [9.494, 9.652, 25.409], [8.345, 0.906, 25.837], [5.496, 6.153, 23.829], [2.774, 6.154, 24.024], [1.658, 4.406, 24.316], [2.58, 7.722, 20.508], [3.8, 9.262, 20.777], [0.091, 2.597, 21.661], [9.491, 6.151, 25.411], [5.536, 4.408, 25.788], [9.397, 7.969, 21.976], [1.45, 4.406, 22.143], [0.286, 7.907, 25.778], [2.9, 4.541, 18.259], [6.704, 4.23, 22.064], [1.658, 7.906, 24.308], [6.619, 2.494, 20.057], [8.344, 4.406, 25.84], [4.187, 1.016, 21.731], [0.285, 4.401, 25.786], [3.826, 5.278, 14.74], [1.421, 0.814, 22.167], [3.541, 0.163, 16.601], [2.652, 0.742, 20.456], [4.099, 3.377, 20.463], [6.907, 7.9, 24.31], [5.318, 10.026, 17.136], [2.771, 2.657, 24.028], [6.741, 0.936, 22.133], [7.951, 0.904, 18.134], [5.722, 3.011, 14.364], [0.247, 2.648, 23.83], [5.471, 2.634, 21.721], [8.026, 6.151, 24.018], [6.601, 8.094, 22.084], [5.493, 2.663, 23.828], [6.909, 0.905, 24.31], [2.771, 9.656, 24.016], [0.027, 9.656, 21.675], [5.534, 0.907, 25.777], [8.017, 0.902, 20.26], [5.458, 9.774, 21.721], [8.345, 7.898, 25.837], [9.437, 4.286, 21.916], [8.021, 2.657, 24.023], [3.095, 7.909, 25.835], [9.417, 0.886, 21.809], [4.242, 2.657, 25.414], [9.382, 3.118, 16.1], [1.656, 0.905, 24.31], [9.153, 9.589, 20.041], [3.095, 0.904, 25.836], [1.034, 6.172, 20.134], [0.244, 9.656, 23.824], [5.536, 7.906, 25.781], [7.883, 8.059, 20.532], [7.922, 4.211, 20.441], [3.094, 4.408, 25.845], [4.244, 6.156, 25.414], [10.313, 6.124, 21.762], [5.494, 9.651, 23.821], [7.432, 7.504, 18.571], [9.191, 2.664, 20.036], [8.598, 6.137, 20.506], [0.251, 6.15, 23.831], [1.544, 2.54, 20.228], [0.285, 0.9, 25.784], [8.018, 9.652, 24.028], [7.904, 4.133, 9.962], [3.632, 2.2, 16.3], [6.628, 9.798, 20.086], [3.357, 8.484, 15.55], [4.448, 3.03, 18.257], [3.598, 3.059, 14.323], [3.638, 6.126, 20.73], [7.324, 9.634, 17.071], [7.42, 6.39, 16.188], [8.563, 7.071, 14.455], [7.529, 2.44, 16.583], [10.419, 7.341, 12.562], [0.749, 8.564, 17.735], [1.479, 6.648, 13.863], [3.578, 6.684, 16.931], [9.901, 0.304, 14.413], [8.614, 8.904, 11.55], [5.366, 6.038, 13.427], [6.485, 2.366, 12.534], [7.828, 0.671, 15.412], [7.306, 4.803, 18.478], [0.231, 4.703, 16.7], [3.508, 1.115, 18.636], [1.428, 7.922, 22.164], [10.19, 5.774, 14.838], [1.33, 9.663, 20.047], [0.556, 10.1, 12.599], [1.598, 10.186, 16.815], [9.527, 8.796, 15.178], [4.047, 0.15, 14.55]]}, "structure_after_r2SCAN": {"cell_angstrom": [10.5, 10.5, 31.0], "elements": "Si O Si O O Si Si O Si O O O O Si O Si O O O O Si O Si O O Si Si Si O O O O Si O O Si O O O Si O O O Si O Si O O O O O O O Si Si O O O O O O O Si Si Si O Si O O Si O O Hf Hf Hf Hf Hf O O O Hf Hf O Hf Hf O O O O O O Hf O O O O O O Hf Hf O Hf O O O O O O Hf O O O Hf O Hf O Hf Hf O O O O O Hf O Hf O O O O O Hf Hf O Hf Hf O O O O O O O O O O O O Bi Bi O Bi O Bi Bi O Bi Bi Bi Bi O Bi Bi O O Bi O O O O O O O O", "tags": "111100101001000000000101111000010101001010100010101100110001111111110011222122222111221121121212111112121112121222121121221212121221122121112122111111111111111111111111111111", "positions_angstrom": [[6.862, 4.756, 8.932], [4.39, 2.876, 12.011], [8.843, 10.401, 11.181], [5.661, 8.544, 13.508], [0.617, 8.298, 5.647], [5.634, 7.336, 8.327], [4.379, 5.871, 10.17], [6.863, 6.361, 8.777], [9.508, 7.586, 11.021], [8.092, 10.269, 7.723], [0.619, 5.64, 5.782], [4.852, 7.424, 9.743], [3.835, 1.949, 5.156], [0.667, 4.243, 6.612], [4.625, 6.351, 7.501], [8.202, 0.136, 6.128], [4.425, 3.103, 7.398], [7.179, 9.641, 5.316], [0.771, 4.534, 8.211], [8.822, 2.155, 8.357], [4.677, 1.736, 8.236], [5.376, 4.647, 9.641], [8.435, 2.931, 6.99], [1.842, 9.426, 10.311], [2.042, 3.461, 10.886], [0.983, 4.546, 11.45], [3.247, 2.36, 11.007], [1.352, 7.004, 6.242], [7.817, 1.752, 6.005], [5.42, 7.312, 5.155], [9.778, 3.491, 6.29], [10.166, 8.069, 9.597], [3.579, 0.453, 5.799], [1.663, 7.362, 16.081], [2.006, 3.444, 6.18], [2.129, 10.058, 11.818], [9.753, 10.49, 5.648], [1.272, 7.04, 7.876], [3.341, 9.209, 12.522], [5.799, 8.831, 5.721], [2.524, 1.101, 11.69], [2.869, 7.014, 5.694], [9.464, 7.005, 17.186], [7.788, 0.97, 8.771], [6.238, 1.427, 8.56], [0.658, 9.84, 6.144], [7.612, 4.171, 12.613], [2.009, 0.063, 5.59], [10.003, 3.913, 11.58], [0.725, 9.852, 7.753], [7.668, 0.611, 10.328], [4.269, 5.888, 11.779], [3.978, 0.544, 7.377], [3.627, 3.347, 6.002], [8.543, 4.602, 11.388], [10.102, 0.088, 10.138], [5.976, 8.555, 7.314], [4.214, 4.76, 5.403], [7.401, 4.099, 7.513], [0.766, 5.806, 10.404], [8.614, 6.239, 11.206], [3.844, 1.888, 9.599], [4.372, 9.467, 13.797], [1.474, 5.805, 8.946], [7.832, 6.943, 17.292], [3.004, 5.601, 9.365], [0.503, 9.468, 9.353], [2.793, 8.913, 17.866], [4.566, 9.791, 5.238], [4.319, 6.324, 5.898], [8.862, 0.636, 12.6], [1.51, 5.1, 12.863], [6.941, 5.157, 23.772], [9.529, 3.404, 24.87], [4.278, 10.406, 24.863], [2.511, 5.306, 19.771], [9.531, 10.404, 24.868], [8.382, 1.658, 25.296], [5.532, 6.905, 23.287], [2.81, 6.906, 23.483], [1.695, 5.157, 23.774], [2.59, 8.494, 19.906], [3.807, 9.983, 20.343], [0.133, 3.36, 21.134], [9.528, 6.903, 24.87], [5.572, 5.16, 25.246], [9.409, 8.702, 21.47], [1.52, 5.189, 21.574], [0.322, 8.659, 25.236], [2.792, 5.088, 17.666], [6.727, 4.986, 21.525], [1.695, 8.658, 23.766], [6.684, 3.239, 19.5], [8.38, 5.157, 25.298], [4.243, 1.772, 21.154], [0.321, 5.152, 25.244], [3.928, 6.058, 14.586], [1.438, 1.564, 21.651], [3.543, 0.635, 16.106], [2.643, 1.431, 19.989], [4.154, 4.115, 19.864], [6.944, 8.652, 23.768], [5.35, 11.151, 16.899], [2.808, 3.409, 23.486], [6.781, 1.698, 21.591], [8.127, 1.588, 17.636], [5.618, 3.792, 14.298], [0.283, 3.399, 23.288], [5.516, 3.383, 21.156], [8.062, 6.903, 23.476], [6.628, 8.846, 21.547], [5.529, 3.415, 23.287], [6.945, 1.657, 23.768], [2.808, 10.408, 23.475], [0.035, 10.38, 21.166], [5.571, 1.658, 25.235], [8.07, 1.647, 19.768], [5.496, 10.533, 21.191], [8.382, 8.65, 25.296], [9.492, 5.06, 21.398], [8.057, 3.409, 23.482], [3.131, 8.661, 25.293], [9.458, 1.643, 21.288], [4.278, 3.408, 24.873], [9.34, 3.957, 15.862], [1.692, 1.657, 23.769], [9.172, 10.319, 19.542], [3.131, 1.655, 25.294], [1.071, 6.913, 19.527], [0.28, 10.408, 23.282], [5.572, 8.657, 25.239], [7.902, 8.802, 20.015], [7.976, 4.977, 19.958], [3.131, 5.16, 25.303], [4.28, 6.908, 24.872], [10.38, 6.895, 21.219], [5.531, 10.403, 23.28], [7.31, 8.281, 18.063], [9.244, 3.43, 19.512], [8.67, 6.899, 19.941], [0.287, 6.902, 23.289], [1.59, 3.279, 19.725], [0.322, 1.652, 25.242], [8.054, 10.404, 23.486], [7.905, 4.129, 9.982], [3.362, 2.594, 15.689], [6.656, 10.56, 19.55], [3.735, 9.022, 15.255], [4.261, 3.518, 17.634], [3.534, 3.791, 13.903], [3.709, 6.9, 19.89], [7.231, 10.472, 16.594], [7.328, 7.02, 15.724], [8.683, 7.774, 14.171], [7.506, 3.325, 16.422], [10.492, 7.624, 12.281], [0.721, 9.151, 17.15], [1.583, 7.107, 13.603], [3.7, 7.27, 16.663], [10.336, 0.751, 14.205], [8.461, 8.822, 11.348], [5.659, 6.337, 13.378], [6.578, 2.283, 13.089], [7.635, 1.682, 14.965], [7.366, 5.564, 18.006], [0.191, 5.436, 16.53], [3.259, 1.694, 18.072], [1.453, 8.62, 21.602], [10.263, 6.414, 14.616], [1.337, 10.379, 19.567], [0.912, 10.002, 12.887], [1.526, 10.663, 15.943], [9.586, 9.466, 15.125], [4.499, 0.555, 14.139]]}, "run_times": ["melt and quench of 2 cells with the learned potential PET-MAD, 64 runs (174 atoms): 2,103 to 5,799 s each on 4 vCPUs (AMD EPYC, Intel Xeon).", "r²SCAN relaxation, 127 runs (174 atoms): 125 to 728 s each on 16 vCPUs (AMD EPYC, Intel Xeon).", "HSE06 single point, 4 runs (174 atoms): 515 to 901 s each on 16 vCPUs (AMD EPYC)."]}